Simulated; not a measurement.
{"formula": "Ni", "space_group": "Fm-3m", "property": "relaxed structure and ground state", "method": {"name": "r²SCAN", "program": "dft", "in_general": "The crystal is relaxed with density functional theory in a plane-wave PAW code, using r²SCAN, a meta-GGA functional, with spin. DFT starts from a learned potential's guess (PET-MAD or PET-OMat) where that lies near the starting structure, and from the starting structure too where the guess goes far. A few collinear magnetic orders are tried wherever a moment survives, and the relaxation keeps the starting symmetry unless such an order lowers it. All this is at 0 K, for perfectly ordered crystals, without zero-point energy, spin–orbit coupling, a Hubbard U or long-range dispersion forces.", "caveats": ["In our tests r²SCAN made most magnetic metals' net moments too large, a few by over half. A weak moment can be several times too large, and even a large one may not be real."]}, "notes": ["In our tests r²SCAN made most magnetic metals' net moments too large, a few by over half. A weak moment can be several times too large, and even a large one may not be real."], "structure": {"cell": {"a": 3.478}, "sites": [["Ni", "4a", 0, 0, 0]], "relaxed_in": "r²SCAN", "starting_structure": "a measured one from the Crystallography Open Database", "before_relaxation": {"space_group": "Fm-3m", "cell": {"a": 3.524}, "sites": [["Ni", "4a", 0, 0, 0]]}}, "values": {"volume_Å3_per_atom": 10.52, "density_g_per_cm3": 9.26, "formation_energy_eV_per_atom": 0.0, "cohesive_energy_eV_per_atom": 4.65, "band_gap_eV": 0.0, "magnetic_order": "ferromagnetic", "net_spin_moment_μB_per_formula_unit": 0.74, "largest_atomic_spin_moment_μB": 0.81}, "measured": ["Measured at 293 K: a = 3.524 Å (Suh et al., Journal of Materials Science, 1988; COD 9013024). The relaxed volume is 3.9% smaller."], "notes_on_the_results": {"notes": ["Relaxed Ni: space group Fm-3m, 1 atom in the primitive cell, 10.52 Å³ per atom, 9.26 g/cm³", "Neighbours: Ni has 12 Ni at 2.46 Å [cuboctahedron].", "Formation energy: 0.000 eV per atom, from ferromagnetic fcc Ni (space group Fm-3m).", "Magnetism: ferromagnetic, with a net moment of 0.74 μB per formula unit (μ₀M = 0.824 T). The moments within atomic spheres, whose radii are about 0.4 of each atom's shortest bond and so grow with it, are Ni 0.81 μB.", "This is the lowest state found from seven collinear starts. On the structure relaxed from parallel spins, rougher runs with fewer k-points give the states these energies in meV per Ni, by the share of Ni–Ni pairs that are opposed: parallel, 0; 1/4 at 2.46 Å and half at 3.48 Å, +67; 1/3 at 2.46 Å and 1/3 at 3.48 Å (0.6 μB on Ni), +90; half at 2.46 Å and all at 3.48 Å (0.5 μB on Ni), +95. With each relaxed and with the full k-points, the best other state of short period lies 92 meV per Ni higher. An order that turns over less often, as with two layers up and two down, or unevenly, as with one spin in four, lies closer to parallel spins, at +67 meV per Ni in the rougher runs, but isn't counted as the best other state. The list leaves out further states, from +112 up.", "Band gap (r²SCAN): none, so it is a metal. The density of states at the Fermi level, averaged over about 0.1 eV, is 1.18 per eV per atom. Its spin polarisation is 76%, in favour of the minority spin."]}, "run_times": {"this_calculation": ["r²SCAN single point, 11 runs: from 1 s (1 atom, 9×9×9 k-mesh, spin-polarised) to 16 s (4 atoms, 1,728 k-points, spin-polarised, light settings) on 4 vCPUs (Intel Xeon), summing to 59 s.", "r²SCAN relaxation, 3 runs (spin-polarised): from 15 s (1 atom, 27×27×27 k-mesh, 4 steps) to 24 s (2 atoms, 4,000 k-points, 5 steps) on 4 vCPUs (Intel Xeon), summing to 55 s.", "r²SCAN relaxation (2 atoms, 10,976 k-points, spin-polarised, 5 steps): 27 s on 16 vCPUs (Intel Xeon).", "r²SCAN single point with band energies (1 atom, 27×27×27 k-mesh, bands at 572 k-points, spin-polarised): 10 s on 4 vCPUs (Intel Xeon).", "Together these used 15 vCPU-minutes."]}}